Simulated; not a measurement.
{"formula": "MnPS3", "space_group": "C2/m", "property": "the gap in a hybrid made for molecules, with unscreened exchange at long range", "method": {"name": "a long-range corrected hybrid, starting from the crystal as relaxed in r²SCAN+rVV10", "program": "dft", "settings": {"hybrid": "LC-wPBE"}, "run_in": "LC-ωPBE", "as_run": ["The DFT code calculated the crystal as relaxed in r²SCAN+rVV10, with no atom moved and in its magnetic order, in LC-ωPBE, which has no exact exchange at short range and 100% at long range, on PBE."], "in_general": "CAM-B3LYP (Yanai et al., 2004) and LC-ωPBE (Vydrov and Scuseria, 2006) lack a crystal's screening. Spin–orbit coupling and zero-point motion are left out. Allowing for those, in our tests CAM-B3LYP's gaps were 1 to 3 eV too wide in semiconductors and main-group oxides, and LC-ωPBE's 4 to 5, reaching 5 and 7 with partly filled d shells. CAM-B3LYP was within about 1 eV in alkali halides and alkaline-earth fluorides. The DFT code gives the levels and the moments. Our own scripts find the band edges, taking levels between the k-mesh's points from a like hybrid of shorter range."}, "notes": ["The DFT code calculated the crystal as relaxed in r²SCAN+rVV10, with no atom moved and in its magnetic order, in LC-ωPBE, which has no exact exchange at short range and 100% at long range, on PBE."], "structure": {"cell": {"a": 6.03, "b": 10.45, "c": 6.781, "beta": 107.02}, "sites": [["Mn", "4g", 0, 0.1673, 0], ["P", "4i", 0.4438, 0, 0.8305], ["S", "4i", 0.2558, 0, 0.248], ["S", "8j", 0.2449, 0.3373, 0.2497]], "relaxed_in": "r²SCAN+rVV10", "starting_structure": "a calculated one from the Materials Project"}, "values": {"band_gap_by_LC-ωPBE_in_eV": 7.96}, "notes_on_the_results": {"notes": ["Band gap (LC-ωPBE): 7.96 eV, indirect, from a point near k = (0.4, 1, −0.31) to a point near k = (0.65, 0, −0.39). The least direct gap is 8.02 eV, at a point near k = (0.33, 1, −0.33). r²SCAN+rVV10's own gap is 1.88 eV, and its least direct gap is 1.95 eV. Here k is in the reciprocal axes of the conventional cell.", "Moments in LC-ωPBE: Mn 4.45 (4.33 before) μB, with a net moment of 0.00 μB per formula unit."]}, "run_times": {"this_calculation": ["LC-ωPBE single point (10 atoms, 36 k-points, spin-polarised): 84 s on 16 vCPUs (AMD EPYC).", "The DFT code, double-range-separated hybrid single point with band energies (10 atoms, 36 k-points, bands at 6 k-points, spin-polarised): 3.2 min on 16 vCPUs (Intel Xeon).", "Together these used 74 vCPU-minutes."]}}